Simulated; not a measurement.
{"formula": "PbOsF7", "space_group": "P-1", "property": "band gap", "method": {"name": "HSE06, without phonons or spin–orbit coupling", "program": "dft", "known_error": "In our one test on a magnet of a 4d or 5d metal HSE06's gap was about 2 eV wider than the measured one, and in 44 magnetic insulators of 3d metals it missed by 0.7 eV on average."}, "notes": ["Whether the gap is direct is judged in the zone of the magnetic cell, which is twice as large as the crystal's primitive cell and folds its bands.", "Excitations within a partly filled d shell can absorb light far below this gap.", "Spin–orbit coupling, which is left out, may change this gap.", "The remaining notes are on the crystal's structure and ground state.", "The magnetic orders were compared without spin–orbit coupling, which is strong on Os, and can change which is lowest.", "r²SCAN+rVV10 can choose the wrong magnetic order, or give one to a crystal that really has none."], "caution": "The crystal's structure or ground state is in some doubt; see the notes after the results.", "values": {"band_gap_eV": 3.53, "gap_type": "indirect", "least_direct_gap_eV": 3.59, "band_gap_with_spin_orbit_eV": null}, "structure": {"cell": {"a": 4.656, "b": 7.334, "c": 7.517, "alpha": 106.6, "beta": 102.21, "gamma": 90.44}, "sites": [["Pb", "2i", 0.1701, 0.3519, 0.2938], ["Os", "2i", 0.3509, 0.1847, 0.7826], ["F", "2i", 0.0492, 0.0571, 0.842], ["F", "2i", 0.1118, 0.1844, 0.5444], ["F", "2i", 0.2116, 0.4208, 0.9002], ["F", "2i", 0.2815, 0.5642, 0.5924], ["F", "2i", 0.3447, 0.6852, 0.2747], ["F", "2i", 0.4153, 0.8037, 0.9764], ["F", "2i", 0.4829, 0.9472, 0.6689]], "relaxed_in": "r²SCAN+rVV10", "starting_structure": "a guess, made by putting other elements into another crystal's structure, and relaxing or resizing it with learned potentials"}, "ground_state": {"method": "r²SCAN+rVV10", "program": "dft", "energy_above_hull_meV_per_atom": 0, "band_gap_eV": 2.08, "band_gap_with_spin_orbit_eV": 1.75, "magnetic_order": "antiferromagnetic"}, "notes_on_the_results": {"notes": ["HSE06 with spin–orbit coupling isn't set up here for magnets. The change that the coupling makes in r²SCAN+rVV10 would leave a gap of 3.20 eV, but what it does to this partly filled shell there needn't hold in HSE06.", "The remaining notes are on the crystal's structure and ground state.", "The ground state's band edges weren't searched for again with spin–orbit coupling, so its gap with that may be too wide."]}, "run_times": {"this_property": ["HSE06 single point with band energies (36 atoms, 18 k-points, bands at 8 k-points, spin-polarised): 50 s on 32 vCPUs (AMD EPYC)."]}}